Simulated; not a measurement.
{"formula": "In6S7", "space_group": "P2_1/m", "property": "Seebeck coefficient against doping and temperature", "of": {"carriers": "holes"}, "method": {"name": "Boltzmann equation at a constant relaxation time, on HSE06's bands with spin–orbit coupling, as our own script fitted them to its levels and r²SCAN's", "program": "The DFT code and BoltzTraP2 26.3.1", "known_error": "In our tests on 16 doped crystals with gaps under 1 eV in r²SCAN, it missed 66 measured coefficients by 20 μV/K in the median, and nine in ten by under 70. Our checks add no k-points between the lines that a note describes, so a value can occasionally be off by several times what they show, above all where many bands cross near an edge, as in a supercell."}, "notes": ["Each mass is that of one parabolic band with as many holes and the same conductivity or Seebeck coefficient. Those are of the holes alone, and count the undoped crystal's own among them.", "The values without an axis are for grains of all orientations side by side. In so low a symmetry the axes are the conductivity's principal ones, which are found anew at each doping and temperature.", "While one sign of carrier conducts, the coefficient depends on how the relaxation time changes with energy, and not on its length. The second set of values has scattering in proportion to the density of states, which in doped crystals missed measurements by more, nearly always falling short, and sometimes had the wrong sign.", "The highest power factor is sought among the dopings of 10¹⁷ to 10²¹ per cm³ that give the coefficient the carriers' own sign, and leave the Fermi level within 0.5 eV of the gap.", "Doping only moves the Fermi level in the static crystal's bands, which is crude at 10²¹ per cm³. Phonon drag and polarons are left out, and whether the crystal can be so doped or so heated isn't calculated."], "caution": "Some of these results are doubtful; see the notes after them.", "values": {"net_doping_per_cm3": [1e+18, 1e+19, 1e+20, 1e+21], "seebeck_coefficient_microvolt_per_K": {"300 K": [399, 209, 70, 15], "600 K": [493, 298, 126, 33], "900 K": [403, 350, 168, 50]}, "seebeck_coefficient_with_scattering_by_density_of_states_microvolt_per_K": {"300 K": [348, 161, 29, 2], "600 K": [432, 238, 67, -9], "900 K": [382, 286, 103, -7]}, "seebeck_coefficient_by_axis_microvolt_per_K": {"best conducting": {"300 K": [397, 207, 68, 16], "600 K": [488, 293, 119, 45], "900 K": [460, 341, 154, 70]}, "second": {"300 K": [402, 213, 75, null], "600 K": [504, 310, 142, 20], "900 K": [387, 372, 195, 27]}, "third": {"300 K": [398, 208, 64, -4], "600 K": [484, 289, 112, -6], "900 K": [293, 330, 144, 5]}}, "conductivity_over_relaxation_time_1e18_per_ohm_m_s": {"300 K": [0.059, 0.58, 4.9, 18], "600 K": [0.052, 0.51, 4.4, 18], "900 K": [0.053, 0.43, 3.8, 17]}, "conductivity_over_relaxation_time_by_axis_1e18_per_ohm_m_s": {"best conducting": {"300 K": [0.089, 0.87, 7.1, 33], "600 K": [0.076, 0.75, 6.3, 32], "900 K": [0.072, 0.61, 5.2, 31]}, "second": {"300 K": [0.057, 0.56, 5.0, 17], "600 K": [0.052, 0.52, 4.7, 18], "900 K": [0.06, 0.47, 4.4, 17]}, "third": {"300 K": [0.032, 0.31, 2.5, 2.8], "600 K": [0.027, 0.26, 2.2, 3.7], "900 K": [0.028, 0.21, 1.7, 4.1]}}, "undoped_seebeck_coefficient_microvolt_per_K": {"600 K": -82, "900 K": -89}, "undoped_seebeck_coefficient_with_scattering_by_density_of_states_microvolt_per_K": {"600 K": -23, "900 K": 23}, "undoped_seebeck_coefficient_by_axis_microvolt_per_K": {"best conducting": {"600 K": -219, "900 K": -166}, "second": {"600 K": 211, "900 K": 141}, "third": {"600 K": -296, "900 K": -286}}, "undoped_conductivity_over_relaxation_time_1e18_per_ohm_m_s": {"600 K": 0.0013, "900 K": 0.033}, "undoped_conductivity_over_relaxation_time_by_axis_1e18_per_ohm_m_s": {"best conducting": {"600 K": 0.0015, "900 K": 0.041}, "second": {"600 K": 0.0014, "900 K": 0.034}, "third": {"600 K": 0.00089, "900 K": 0.023}}, "undoped_carriers_of_each_sign_per_cm3": {"600 K": 1.1e+16, "900 K": 3.4e+17}, "fermi_level_below_the_valence_band_top_eV": {"300 K": [-0.05, 0.01, 0.14, 0.46], "600 K": [-0.17, -0.05, 0.12, 0.45], "900 K": [-0.3, -0.13, 0.08, 0.43]}, "conductivity_mass_in_electron_masses": {"300 K": [0.47, 0.48, 0.58, 1.6], "600 K": [0.54, 0.55, 0.64, 1.6], "900 K": [0.65, 0.66, 0.75, 1.6]}, "seebeck_mass_in_electron_masses": {"300 K": [0.48, 0.48, 0.52, 0.5], "600 K": [0.5, 0.5, 0.52, 0.55], "900 K": [0.51, 0.51, 0.52, 0.57]}, "highest_power_factor_over_relaxation_time_1e10_W_per_m_K2_s": {"300 K": 2.9, "600 K": 7.2, "900 K": 11}, "doping_at_that_power_factor_per_cm3": {"300 K": 3e+19, "600 K": 7e+19, "900 K": 1e+20}, "seebeck_coefficient_at_that_power_factor_microvolt_per_K": {"300 K": 138, "600 K": 151, "900 K": 166}, "gap_of_these_bands_eV": 0.81}, "structure": {"cell": {"a": 9.168, "b": 3.906, "c": 17.39, "beta": 101.98}, "sites": [["In", "2e", 0.0239, 0.25, 0.1035], ["In", "2e", 0.0711, 0.25, 0.6238], ["In", "2e", 0.327, 0.25, 0.9689], ["In", "2e", 0.4719, 0.25, 0.7768], ["In", "2e", 0.6442, 0.25, 0.4531], ["In", "2e", 0.8172, 0.25, 0.6875], ["S", "2e", 0.1163, 0.25, 0.8485], ["S", "2e", 0.1671, 0.25, 0.4971], ["S", "2e", 0.2381, 0.25, 0.2286], ["S", "2e", 0.537, 0.25, 0.0894], ["S", "2e", 0.5583, 0.25, 0.5898], ["S", "2e", 0.7511, 0.25, 0.324], ["S", "2e", 0.8313, 0.25, 0.9675]], "relaxed_in": "r²SCAN", "starting_structure": "a measured one from the Crystallography Open Database"}, "ground_state": {"method": "r²SCAN", "program": "dft", "energy_above_hull_meV_per_atom": 23, "magnetic_order": "none"}, "notes_on_the_results": {"notes": ["The bands are r²SCAN's, corrected by a fit to HSE06's own levels at 36 k-points. Near the edges the fit misses a point that is left out of it by about 2 meV, on average.", "The bands have a gap of 0.81 eV, against a gap of 0.46 eV in r²SCAN with spin–orbit coupling. HSE06 was made self-consistent on a thin k-mesh, which can widen a narrow gap by about 0.05 eV.", "The sums count the calculated bands' states within 1.2 eV of the band edges, with BoltzTraP2's limit on the Fermi function's argument (fd._FD_XMAX) set to 60. For the second set, our script finds the mean squared velocity at each energy in bins of 0.005 meV, on up to eight randomly shifted k-meshes.", "BoltzTraP2 interpolated the bands from 579 k-points that symmetry leaves distinct, and misses further points near the edges by about 1 meV. The crystal's lattice planes lie up to 17.0 Å apart, so each k-point near a band edge was put on a line of 16 across the zone, at right angles to those planes. As a check, the sums were repeated with lines of half as many, and with a Fourier series that is smoother from one line to the next, each time with other random shifts. That changes the given tables of Seebeck coefficients and conductivities by 5% or less, with a coefficient's size taken as at least 86 μV/K and at most 500. Any that it changes by over 5%, or doesn't give, is null, as is an axis's coefficient wherever its conductivity is. So is any mass or power factor that rests on one, or itself changes by over 10%, or whose best doping isn't settled.", "The undoped crystal's own electrons and holes change the coefficient by 10 μV/K or more up to 10¹⁸ per cm³ at 900 K, and the second set's often at heavier doping and lower temperature too. Those values hang on the gap, and on giving electrons and holes the same relaxation time.", "The undoped values hang on the gap, and the coefficient above all on the assumption that electrons and holes have the same relaxation time. At 900 K the two sets disagree even in its sign, so the bands alone don't settle it. At 600 K they hold only for a perfect crystal, since a real one's defects can outnumber so few carriers. At 300 K so few carriers cross the gap that they aren't given.", "The remaining notes are on the crystal's structure and ground state.", "In r²SCAN, a gap as narrow as this crystal's is often half the real one, or less."]}, "run_times": {"this_property": ["r²SCAN+SOC single point with band energies, 12 runs (26 atoms, 36 k-points): from 23 s (bands at 6 k-points) to 2.5 min (bands at 46 k-points) on 16 vCPUs, summing to 21 min.", "Gaussian-process model of a hybrid's correction to the bands, 3 runs: 1 s each on 4 vCPUs (Intel Xeon), summing to 3 s.", "HSE06+SOC single point with band energies, 5 runs (26 atoms, 10 k-points, bands at 6 k-points, light settings): 2.6 to 4.3 min each on 32 vCPUs, summing to 17 min.", "BoltzTraP2, band interpolation and Boltzmann transport, 3 runs (26 atoms, 8 bands): from 5 s (295 irreducible k-points) to 18 s (579 irreducible k-points) on 4 vCPUs (AMD EPYC), summing to 39 s.", "Together these used 15 vCPU-hours."]}}